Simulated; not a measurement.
{"formula": "BiCoSnO5", "space_group": "C2/c", "property": "electronic permittivity and Born charges", "method": {"name": "HSE06 perturbation theory, with the ions held, on the structure from r²SCAN+U (U = 2.3 eV on Co), in its magnetic order and averaged over that order's domains", "program": "dft", "known_error": "In our tests of HSE06 on 15 magnetic insulators, beside four in which it gave no value or didn't finish, the electronic permittivity was typically 6% from the measured one, and no crystal's mean error was much over 10%, except in two compounds of Eu, whose values were 20 and 51% too high."}, "notes": ["The indices and the reflectance, at normal incidence, hold well below the gap and above the vibrations, and the polarisability is by Clausius and Mossotti's relation. A single permittivity is a mean over directions, and the single index and the reflectance follow from the mean electronic permittivity. The principal indices are listed lowest first, and the birefringence is their spread.", "Tensors have x along a and y in the plane of a and b, and a Born tensor is that of the atom at its site's listed position, with a row for each direction of the field. An element's sites are numbered in the structure's order.", "The values leave out spin–orbit coupling.", "The remaining notes are on the crystal's structure and ground state.", "In our tests on oxides, the gap in r²SCAN with a U missed measured ones by 0.5 eV on average, and was about as often too wide as too narrow.", "r²SCAN+U can choose the wrong magnetic order, or give one to a crystal that really has none."], "caution": "Some of these results are doubtful; see the notes after them.", "structure": {"cell": {"a": 6.702, "b": 9.389, "c": 7.379, "beta": 113.16}, "sites": [["Bi", "4e", 0, 0.3247, 0.25], ["Co", "4e", 0, 0.6745, 0.25], ["Sn", "4a", 0, 0, 0], ["O", "4e", 0, 0.0862, 0.25], ["O", "8f", 0.1069, 0.2059, 0.6051], ["O", "8f", 0.1794, 0.4519, 0.931]], "relaxed_in": "r²SCAN+U (U = 2.3 eV on Co)", "starting_structure": "a calculated one from the Alexandria database"}, "values": {"electronic_permittivity": 5.26, "refractive_index": 2.29, "principal_refractive_indices": [2.186, 2.301, 2.391], "birefringence": 0.205, "reflectance_below_the_gap": 0.154, "electronic_polarisability_Å3_per_formula_unit": 15.0, "electronic_permittivity_tensor": [[5.05, 0, 0.26], [0, 5.72, 0], [0.26, 0, 5.02]], "born_charges_e": [{"site": "Bi", "mean": 4.92, "tensor": [[4.41, 0, 1.13], [0, 5.78, 0], [0.86, 0, 4.56]]}, {"site": "Co", "mean": 3.27, "tensor": [[3.38, 0, -0.15], [0, 3.51, 0], [-0.4, 0, 2.92]]}, {"site": "Sn", "mean": 4.72, "tensor": [[4.86, -0.14, 0.14], [-0.34, 4.99, 0.5], [0.91, 0.29, 4.33]]}, {"site": "O1", "mean": -2.54, "tensor": [[-1.64, 0, 0.4], [0, -3.49, 0], [0.31, 0, -2.5]]}, {"site": "O2", "mean": -2.76, "tensor": [[-3.03, 0.65, -0.04], [0.63, -2.65, -0.38], [-0.17, -0.15, -2.59]]}, {"site": "O3", "mean": -2.43, "tensor": [[-2.47, -0.49, -0.72], [-0.35, -2.75, -0.13], [-0.67, -0.09, -2.06]]}]}, "ground_state": {"method": "r²SCAN+U", "program": "dft", "energy_above_hull_meV_per_atom": 133, "magnetic_order": "antiferromagnetic"}, "notes_on_the_results": {"notes": ["Where the gap without exact exchange is narrow or closed, as it is here, HSE06's electronic permittivity can be far off. In our test on PbS, as HSE06 relaxed it, it was 24% too low.", "The structure's stability wasn't tested in HSE06. In r²SCAN+U a vibration at Γ is imaginary, at 127i cm⁻¹."]}, "run_times": {"this_property": ["HSE06 single point (32 atoms, 12 k-points, spin-polarised): 15 min on 16 vCPUs (Intel Xeon).", "HSE06 DFPT permittivity and Born charges with their ground state (32 atoms, 12 k-points, further k-points of its own for the field's response, spin-polarised): 17 min on 32 vCPUs (Intel Xeon).", "Together these used 13 vCPU-hours."]}}